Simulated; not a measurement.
{"formula": "K3PbCd2F9", "space_group": "P-3m1", "property": "relaxed structure and formation energy", "method": {"name": "r²SCAN", "program": "dft", "known_error": "On oxides and halides in our tests, it missed measured formation enthalpies by 0.07 eV per atom and volumes by 1% on average. Its competing phases and elements may have used any of our builds. Put on one zero, their energies agreed within 0.13 meV per atom in nine of ten, but about one magnetic run in fifty ended in another state."}, "notes": ["A learned potential took the relaxation's first steps, and DFT finished it. No distortion of lower symmetry was looked for, except any that an order of spins or orbitals brings, so the crystal may be unstable against one.", "The values with spin–orbit coupling rest on a further run, with no atom moved. All the others leave it out. In our tests on four compounds of Pb, formation energies lay 0.12 eV per atom below measured enthalpies on average without the coupling, and 0.03 below with it.", "The hull is built from a list of measured and predicted phases of these elements, in the same method. Most of those were relaxed by a learned potential and then loosely by DFT, which in a few left the potential's cell as it was.", "Without spin–orbit coupling, which lowers free atoms of Tl, Pb, Bi and Po, the cohesive energy is too high.", "A label such as K1 counts that element's sites, in the structure's order.", "The formation energy is relative to bcc K, fcc Pb, hcp Cd and F₂ molecules.", "Our list of phases has no other structure of this formula, so none was compared.", "Without spin–orbit coupling, the gap in r²SCAN of a halide of Tl or Pb is typically about 10% too narrow.", "With spin–orbit coupling a gap in r²SCAN is usually too narrow, so it needn't be nearer the real one than the gap without."], "structure": {"cell": {"a": 6.235, "c": 8.236}, "sites": [["K", "1a", 0, 0, 0], ["K", "2d", "1/3", "2/3", 0.2591], ["Pb", "1b", 0, 0, 0.5], ["Cd", "2d", "1/3", "2/3", 0.8384], ["F", "3e", 0.5, 0, 0], ["F", "6i", 0.1624, 0.8376, 0.6987]], "relaxed_in": "r²SCAN", "before_relaxation": {"source": "a calculated one from the Alexandria database", "space_group": "P-3m1", "cell": {"a": 6.375, "c": 8.274}, "sites": [["K", "1a", 0, 0, 0], ["K", "2d", "1/3", "2/3", 0.2653], ["Pb", "1b", 0, 0, 0.5], ["Cd", "2d", "1/3", "2/3", 0.8369], ["F", "3e", 0.5, 0, 0], ["F", "6i", 0.1638, 0.8362, 0.6942]]}}, "values": {"formation_energy_eV_per_atom": -2.656, "energy_above_hull_meV_per_atom": 53, "cohesive_energy_eV_per_atom": 3.68, "band_gap_eV": 3.76, "gap_is_direct": false, "least_direct_gap_eV": 4.49, "density_g_per_cm3": 4.31, "volume_Å3_per_atom": 18.49, "magnetic_order": "none", "formation_energy_with_spin_orbit_eV_per_atom": -2.631, "band_gap_with_spin_orbit_eV": 3.65, "least_direct_gap_with_spin_orbit_eV": 4.28, "dimensions_of_bonding": 3, "is_polar": false, "nearest_neighbours_Å": {"Cd–F": 2.17, "Pb–F": 2.4, "K–F": 2.79}, "neighbours": {"K1": "12 F (6 at 3.04 and 6 at 3.12 Å) [KF₁₂ cuboctahedron]", "K2": "9 F (3 at 2.79 and 6 at 3.14 Å)", "Pb": "6 F at 2.40 Å [PbF₆ octahedron, angles 79 to 101°]", "Cd": "6 F (3 at 2.17 and 3 at 2.24 Å) [CdF₆ octahedron, angles 88 to 95°]", "F1": "2 Cd at 2.24 Å (180° apart) and 4 K (2 at 2.79 and 2 at 3.12 Å)", "F2": "1 Cd at 2.17 Å, 1 Pb at 2.40 Å (Cd–F–Pb 169°) and 3 K (1 at 3.04 and 2 at 3.14 Å)"}, "shortest_distances_of_other_pairs_Å": {"K–Cd": 3.47}, "lowest_mixture_of_other_formulas": [{"formula": "KCdF3", "space_group": "Pnma", "share_of_atoms": 0.667, "formation_energy_eV_per_atom": -2.707, "structure_is_from": "the Materials Project"}, {"formula": "KPbF3", "space_group": "R-3", "share_of_atoms": 0.333, "formation_energy_eV_per_atom": -2.714, "structure_is_from": "our own calculations"}], "energy_above_that_mixture_meV_per_atom": 53}, "notes_on_the_results": {"notes": ["Through its 6 F, Pb shares corners with 6 Cd. Through its 6 F, Cd shares corners with 3 Pb and 3 Cd (Cd–F–Cd 180°). That count leaves out K.", "No moments survive from a start with parallel spins.", "The band gap is indirect, from H to A. The least direct gap lies at M."]}, "run_times": {"relaxation_and_ground_state": ["The learned potential PET-MAD, first guess at the structure, which DFT may not use (15 atoms): 14 s on 4 vCPUs (AMD EPYC).", "r²SCAN single point, 3 runs (15 atoms): from 5 s (36 k-points) to 24 s (144 k-points) on 4 vCPUs (Intel Xeon), summing to 38 s.", "r²SCAN relaxation (15 atoms, 36 k-points, 5 steps): 13 s on 4 vCPUs (Intel Xeon).", "r²SCAN single point with band energies, 3 runs (15 atoms, 36 k-points): from 14 s (bands at 30 k-points) to 18 s (bands at 47 k-points) on 4 vCPUs (Intel Xeon), summing to 49 s.", "r²SCAN+SOC single point with band energies, 2 runs (15 atoms, 36 k-points): 13 s (with a search for the band edges over many further k-points) and 14 s (bands at 9 k-points) on 16 vCPUs (Intel Xeon).", "Together these used 15 vCPU-minutes."]}}